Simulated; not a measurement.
{"formula": "Sr3SnSe4", "space_group": "Pmm2", "property": "lattice thermal conductivity", "of": {"temperature_K": 600}, "method": {"name": "the phonons' Boltzmann equation with three-phonon, four-phonon and isotope scattering, and wave-like tunnelling between branches, on forces from r²SCAN+rVV10", "program": "The DFT code, phono3py 4.13 and FourPhonon 1.3, with our own scripts for the force constants", "known_error": "In our tests near 300 K, some in PBEsol, crystals that were too anharmonic for this method or had imaginary modes came out at 0.3 to 4 times the measured value."}, "notes": ["The crystal is taken as perfectly ordered, and any mixing of its elements on one kind of site, as in a solid solution, would usually lower the conductivity, and greatly if their masses differ widely.", "An element's sites are numbered in the order in which the structure lists them.", "Wavevectors q are in the reciprocal axes of the conventional cell.", "The values leave out spin–orbit coupling."], "caution": "Some of these results are doubtful; see the notes after them.", "structure": {"cell": {"a": 4.365, "b": 12.399, "c": 4.412}, "sites": [["Sr", "1a", 0, 0, 0], ["Sr", "2h", 0.5, 0.2528, 0.4968], ["Sn", "1b", 0, 0.5, 0.014], ["Se", "1c", 0.5, 0, 0.4998], ["Se", "1d", 0.5, 0.5, 0.4311], ["Se", "2g", 0, 0.2526, 0.9985]], "relaxed_in": "r²SCAN+rVV10", "starting_structure": "a calculated one from the Open Quantum Materials Database"}, "values": {"conductivity_W_per_m_K": null}, "ground_state": {"method": "r²SCAN+rVV10", "program": "dft", "energy_above_hull_meV_per_atom": 20, "magnetic_order": "none"}, "notes_on_the_results": {"notes": ["The conductivity isn't settled, since in displacements as large as thermal motion's at 600 K the cubic forces are 31.5% of the harmonic ones, and we trust force constants of the lattice at rest only up to 30%. Its phonons' widths are on average 7.7% of their frequencies. The fitted force constants give no imaginary phonon.", "The solution itself came to 1.54 W/(m K), as a mean over directions. That and the figures below may be far off, and count as no values. In our tests, crystals that were too anharmonic mostly came out at 0.4 to 0.9 times their measured conductivities, but CuI at 4 times. The force constants were fitted to the forces in 178 randomly displaced supercells, with Born charges found by perturbation theory with r²SCAN.", "By direction, the solution came to 1.89 W/(m K) along a, 1.11 along b and 1.63 along c.", "The heat capacity is 1.38 MJ/(m³ K). In displacements as large as classical thermal motion's, the cubic forces are 31% of the harmonic ones. The strongest bonds set that figure, which says little of a loosely held atom. Over all the modes, most of which carry little heat, the phonons' widths are on average 7.7% of their frequencies, and would be 4.4% without four-phonon scattering. Four-phonon collisions make 26% of the scattering of those that carry the heat.", "Half of the heat is carried by phonons below 71 cm⁻¹, and nine tenths below 134, in a spectrum that reaches 198. Half is carried by free paths of over 4.9 nm, in modes that hold 5.1% of the heat capacity. Half is carried by phonons that are faster than 1.9 km/s, and half by those that live longer than 2.4 ps. These medians follow whichever modes still carry the heat, so more scattering can raise them.", "By frequency, in steps of 20 cm⁻¹ from zero, the shares of the heat are 13, 19, 12, 14, 18, 9, 7 and 5%, with 3% above 160. By branch, counted from the lowest at each wavevector, the first 6 carry 17, 14, 9, 4, 6 and 7%, and the other 18 together 42%.", "These are the 8 modes with the largest shares of the heat on this mesh of 1,275 wavevectors, each with its number of equivalent wavevectors, its frequency, speed and lifetime, and their joint share: branch 2 at q = (0, 1/5, 0), ×2, 11 cm⁻¹, 2.0 km/s, 85 ps, 1.6%; branch 1 at q = (1/17, 0, 0), ×2, 8 cm⁻¹, 1.9 km/s, 110 ps, 1.4%; branch 2 at q = (1/17, 0, 1/15), ×4, 13 cm⁻¹, 1.9 km/s, 51 ps, 1.3%; branch 1 at q = (0, 1/5, 0), ×2, 10 cm⁻¹, 1.8 km/s, 74 ps, 1.1%; branch 3 at q = (0, 0, 1/15), ×2, 20 cm⁻¹, 3.8 km/s, 18 ps, 1.1%; branch 1 at q = (0, 0, 1/15), ×2, 9 cm⁻¹, 1.9 km/s, 71 ps, 1.1%; branch 3 at q = (1/17, 0, 0), ×2, 18 cm⁻¹, 3.9 km/s, 18 ps, 1.0%; branch 3 at q = (1/17, 1/5, 1/15), ×8, 34 cm⁻¹, 3.5 km/s, 4.6 ps, 0.7%. The modes nearest Γ also stand for the longer waves that the mesh misses, so their shares, and those of the lowest frequencies, depend on the mesh. The four-phonon rates are sampled at random, so the lifetime and share of a mode that is scattered mostly that way can be far off.", "It would be 41% higher without four-phonon scattering, 1% higher with one isotope of each element, and 2% lower by relaxation times, which treat every collision as resisting the flow. Tunnelling between modes gives 20% of it, or 0.31 W/(m K), which is left out of the shares of the heat above. Our own correction for the longest sound waves, which phono3py's mesh samples poorly, gives 5% of the conductivity. In grains of 100 nm, whose walls scatter every phonon, it is 1.39 W/(m K), or 90% as much. That includes 0.31 W/(m K) of tunnelling, which was calculated again with the walls' scattering added to the modes' widths. Of the heat in those grains, tunnelling aside, half is carried below 76 cm⁻¹ and nine tenths below 136, and the lowest three branches carry 34%. With tunnelling, the conductivity within such a grain is 1.71 W/(m K) along a, 0.99 along b and 1.48 along c. Tunnelling isn't calculated again for the mean values without four-phonon scattering and with one isotope of each element, but is held at 0.31 W/(m K).", "By the fitted force constants, the lowest optical mode at Γ is 41 cm⁻¹, with 53% of its kinetic energy on Se (38% on Se2 and 11% on Se1), 30% on Sn and 18% on Sr (13% on Sr1); and the lowest mode of the waves that double the cell, at q = (0, 1/2, 0), is 23 cm⁻¹, moving the atoms mostly along a, with 53% of its kinetic energy on Sr (31% on Sr2 and 23% on Sr1) and 47% on Se (26% on Se3 and 20% on Se1). Under 40 cm⁻¹ the fit can be off by tens of cm⁻¹, and can hide a weak instability. A mode can be low because its atoms are heavy, so these shares needn't show which atom is held most loosely.", "At 600 K its phonons are strongly damped. Heat then also shifts their frequencies, which is left out, and can change the value by a third or more.", "A separate calculation of its harmonic spectrum, by frozen waves, found no imaginary mode at its own wavevectors.", "The remaining notes are on the crystal's structure and ground state.", "At its size, the gap in r²SCAN+rVV10 is typically 20 to 40% too narrow, by our tests, and can be under half the real one."]}, "run_times": {"this_property": ["Drawing of randomly displaced supercells: 1 s on 4 vCPUs (Intel Xeon).", "r²SCAN+rVV10 single point, 182 runs: from 6 s (24 atoms, 12 k-points) to 26 s (40 atoms, 18 k-points) on 16 vCPUs, summing to 37 min.", "r²SCAN DFPT permittivity and Born charges with their ground state (8 atoms, 100 k-points, 243-point k-mesh for the density and further k-points of its own for the field's response): 90 s on 16 vCPUs (AMD EPYC).", "phono3py and FourPhonon, phonon Boltzmann transport with three-phonon scattering and randomly sampled four-phonon processes, after a fit of force constants to given forces (8 atoms, 1,275 three-phonon q-points): 4.2 min on 16 vCPUs (AMD EPYC).", "Together these used 11 vCPU-hours."]}}